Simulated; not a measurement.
{"formula": "HfGeS3", "space_group": "Pnma", "property": "band gap", "method": {"name": "HSE06, without phonons or spin–orbit coupling, but for the values that name the coupling", "program": "dft", "known_error": "In our tests on 150 semiconductors to which it gave 1 to 4 eV, HSE06 missed the measured gap by 0.3 eV on average, and was up to about 1 eV too narrow in ionic ones."}, "notes": ["HSE06's band edges were sought on its k-mesh, at points where the ground state's bands lie at or near their edges, and where its own levels pointed to a narrower gap. So a place that symmetry doesn't fix is usually taken from those bands, and is only rough.", "The change that spin–orbit coupling makes to the gap is from HSE06 made self-consistent with it.", "Coordinates of k are in the reciprocal axes of the conventional cell."], "values": {"band_gap_eV": 1.69, "gap_type": "indirect, but nearly direct", "valence_top_at": "near k = (0.21, 0, 0)", "conduction_bottom_at": "Γ", "least_direct_gap_eV": 1.71, "least_direct_gap_at": "near k = (0.21, 0, 0)", "band_gap_with_spin_orbit_eV": 1.69, "least_direct_gap_with_spin_orbit_eV": 1.71}, "structure": {"cell": {"a": 9.286, "b": 3.609, "c": 13.719}, "sites": [["Hf", "4c", 0.1568, 0.25, 0.05], ["Ge", "4c", 0.0659, 0.25, 0.659], ["S", "4c", 0.0151, 0.25, 0.8905], ["S", "4c", 0.171, 0.25, 0.4938], ["S", "4c", 0.2779, 0.25, 0.2139]], "relaxed_in": "r²SCAN+rVV10", "starting_structure": "a calculated one from the Alexandria database"}, "ground_state": {"method": "r²SCAN+rVV10", "program": "dft", "energy_above_hull_meV_per_atom": 5, "band_gap_eV": 1.27, "band_gap_with_spin_orbit_eV": 1.27, "magnetic_order": "none"}, "notes_on_the_results": {"notes": ["At their nearest, the two edges' k-points lie 0.14 Å⁻¹ apart."]}, "run_times": {"this_property": ["HSE06 single point with band energies (20 atoms, 32 k-points, bands at 4 k-points): 40 s on 32 vCPUs (AMD EPYC).", "HSE06 single point with band energies (20 atoms, 10 k-points, bands at 1 k-point): 18 s on 16 vCPUs (AMD EPYC).", "HSE06+SOC single point with band energies (20 atoms, 10 k-points, bands at 1 k-point): 72 s on 32 vCPUs (AMD EPYC).", "Together these used 65 vCPU-minutes."]}}